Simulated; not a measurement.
{"formula": "BaNi2(AsO4)2", "space_group": "R-3", "property": "shifts of the vibrations at Γ with pressure", "method": {"name": "harmonic modes at Γ, from force constants by displacements in r²SCAN+U, in cells with 2% less and more volume, with the shape and atoms relaxed, in the same magnetic order", "program": "The DFT code, with our own scripts for the modes and their slopes", "known_error": "We haven't tested a magnet's slopes against measurement, but in 14 insulators without moments, half of 62 measured slopes, all under 10 cm⁻¹ per GPa, were met within 0.4."}, "notes": ["A Grüneisen parameter is −d ln ν/d ln V, and a slope is that times the frequency over the bulk modulus, both at zero pressure and 0 K.", "In our tests, two codes' Grüneisen parameters differed by up to 0.15 for lines above 170 cm⁻¹, and mostly by up to 0.4 for those from 90 to 150, and none under 90 was compared. For a line near 90 cm⁻¹ that pressure softens fast, they were −5.9 and −4.4.", "Polar modes are taken at their transverse frequencies.", "The magnetic order lowers the symmetry, and so splits some lines. Their means are given.", "The remaining notes are on the crystal's structure and ground state.", "In our tests on oxides of divalent Mn or Ni, the gap in r²SCAN with a U was mostly too narrow, by up to 1.8 eV.", "r²SCAN+U can choose the wrong magnetic order, or give one to a crystal that really has none."], "structure": {"cell": {"a": 4.961, "c": 23.678}, "sites": [["Ba", "3a", 0, 0, 0], ["Ni", "6c", 0, 0, 0.1688], ["As", "6c", 0, 0, 0.4268], ["O", "6c", 0, 0, 0.3566], ["O", "18f", 0.01, 0.3341, 0.1157]], "relaxed_in": "r²SCAN+U (U = 2.4 eV on Ni)", "starting_structure": "a measured one from the Crystallography Open Database"}, "values": {"highest_mode_slope_cm-1_per_GPa": 5.4, "highest_mode_gruneisen_parameter": 0.34, "least_gruneisen_parameter_of_modes_from_50_cm-1": 0.02, "modes": [{"frequency_cm-1": 77, "symmetry": "Eu", "allowed_in": "infrared", "gruneisen_parameter": 4.5, "slope_cm-1_per_GPa": 6.2, "kinetic_energy_and_motion": "Ba 73%"}, {"frequency_cm-1": 84, "symmetry": "Au", "allowed_in": "infrared", "gruneisen_parameter": 5.5, "slope_cm-1_per_GPa": 8.2, "kinetic_energy_and_motion": "Ba 73%"}, {"frequency_cm-1": 154, "symmetry": "Eg", "allowed_in": "Raman", "gruneisen_parameter": 0.9, "slope_cm-1_per_GPa": 2.4, "kinetic_energy_and_motion": "As 57%, O 42%; shifts AsO₄ groups"}, {"frequency_cm-1": 176, "symmetry": "Eu", "allowed_in": "infrared", "gruneisen_parameter": 1.35, "slope_cm-1_per_GPa": 4.2, "kinetic_energy_and_motion": "O 87%; turns AsO₄ groups"}, {"frequency_cm-1": 178, "symmetry": "Ag", "allowed_in": "Raman", "gruneisen_parameter": 0.34, "slope_cm-1_per_GPa": 1.1, "kinetic_energy_and_motion": "Ni 89%"}, {"frequency_cm-1": 190, "symmetry": "Eg", "allowed_in": "Raman", "gruneisen_parameter": 1.5, "slope_cm-1_per_GPa": 5.0, "kinetic_energy_and_motion": "O 68%, Ni 27%; turns AsO₄ groups"}, {"frequency_cm-1": 202, "symmetry": "Ag", "allowed_in": "Raman", "gruneisen_parameter": 0.25, "slope_cm-1_per_GPa": 0.9, "kinetic_energy_and_motion": "As 72%, O 28%; shifts AsO₄ groups"}, {"frequency_cm-1": 265, "symmetry": "Eu", "allowed_in": "infrared", "gruneisen_parameter": 0.43, "slope_cm-1_per_GPa": 2.0, "kinetic_energy_and_motion": "Ni 51%, O 31%, As 18%"}, {"frequency_cm-1": 267, "symmetry": "Au", "allowed_in": "infrared", "gruneisen_parameter": 0.21, "slope_cm-1_per_GPa": 1.0, "kinetic_energy_and_motion": "Ni 50%, As 37%"}, {"frequency_cm-1": 271, "symmetry": "Eg", "allowed_in": "Raman", "gruneisen_parameter": 1.09, "slope_cm-1_per_GPa": 5.2, "kinetic_energy_and_motion": "Ni 61%, O 38%"}, {"frequency_cm-1": 373, "symmetry": "Eg", "allowed_in": "Raman", "gruneisen_parameter": 0.57, "slope_cm-1_per_GPa": 3.8, "kinetic_energy_and_motion": "O 88%; bends AsO₄ groups"}, {"frequency_cm-1": 375, "symmetry": "Au", "allowed_in": "infrared", "gruneisen_parameter": 0.02, "slope_cm-1_per_GPa": 0.1, "kinetic_energy_and_motion": "O 71%, Ni 22%; bends AsO₄ groups"}, {"frequency_cm-1": 381, "symmetry": "Eu", "allowed_in": "infrared", "gruneisen_parameter": 0.27, "slope_cm-1_per_GPa": 1.9, "kinetic_energy_and_motion": "O 80%, As 17%; bends AsO₄ groups"}, {"frequency_cm-1": 394, "symmetry": "Ag", "allowed_in": "Raman", "gruneisen_parameter": 0.63, "slope_cm-1_per_GPa": 4.4, "kinetic_energy_and_motion": "O 89%; turns AsO₄ groups"}, {"frequency_cm-1": 439, "symmetry": "Au", "allowed_in": "infrared", "gruneisen_parameter": 0.46, "slope_cm-1_per_GPa": 3.5, "kinetic_energy_and_motion": "O 100%; turns AsO₄ groups"}, {"frequency_cm-1": 444, "symmetry": "Ag", "allowed_in": "Raman", "gruneisen_parameter": 0.3, "slope_cm-1_per_GPa": 2.3, "kinetic_energy_and_motion": "O 94%; bends AsO₄ groups"}, {"frequency_cm-1": 450, "symmetry": "Eg", "allowed_in": "Raman", "gruneisen_parameter": 0.27, "slope_cm-1_per_GPa": 2.1, "kinetic_energy_and_motion": "O 78%, As 19%; bends AsO₄ groups"}, {"frequency_cm-1": 451, "symmetry": "Eu", "allowed_in": "infrared", "gruneisen_parameter": 0.3, "slope_cm-1_per_GPa": 2.4, "kinetic_energy_and_motion": "O 85%; bends AsO₄ groups"}, {"frequency_cm-1": 751, "symmetry": "Eu", "allowed_in": "infrared", "gruneisen_parameter": 0.22, "slope_cm-1_per_GPa": 2.9, "kinetic_energy_and_motion": "O 83%, As 17%; stretches As–O antisymmetrically"}, {"frequency_cm-1": 762, "symmetry": "Eg", "allowed_in": "Raman", "gruneisen_parameter": 0.22, "slope_cm-1_per_GPa": 3.0, "kinetic_energy_and_motion": "O 85%, As 15%; stretches As–O antisymmetrically"}, {"frequency_cm-1": 767, "symmetry": "Au", "allowed_in": "infrared", "gruneisen_parameter": 0.18, "slope_cm-1_per_GPa": 2.5, "kinetic_energy_and_motion": "O 92%; stretches As–O"}, {"frequency_cm-1": 805, "symmetry": "Ag", "allowed_in": "Raman", "gruneisen_parameter": 0.21, "slope_cm-1_per_GPa": 3.0, "kinetic_energy_and_motion": "O 99%; stretches As–O symmetrically"}, {"frequency_cm-1": 862, "symmetry": "Au", "allowed_in": "infrared", "gruneisen_parameter": 0.47, "slope_cm-1_per_GPa": 7.1, "kinetic_energy_and_motion": "O 86%; stretches As–O"}, {"frequency_cm-1": 903, "symmetry": "Ag", "allowed_in": "Raman", "gruneisen_parameter": 0.34, "slope_cm-1_per_GPa": 5.4, "kinetic_energy_and_motion": "O 79%, As 21%; stretches As–O antisymmetrically"}], "bulk_modulus_GPa": 57, "percent_change_of_axes_for_1_percent_of_volume": {"a": 0.09, "c": 0.82}}, "ground_state": {"method": "r²SCAN+U", "program": "dft", "energy_above_hull_meV_per_atom": 0, "magnetic_order": "antiferromagnetic"}, "notes_on_the_results": {"notes": ["A separate calculation of its harmonic spectrum, by frozen waves, found no imaginary mode at its own wavevectors."]}, "run_times": {"this_property": ["r²SCAN+U relaxation in a fixed cell, 9 runs (26 atoms, 128 k-points, spin-polarised): from 44 s (2 steps) to 1.7 min (5 steps) on 16 vCPUs (AMD EPYC), summing to 11 min.", "r²SCAN+U finite-difference Γ-point phonons with their ground state, 3 runs (26 atoms, 36 k-points, spin-polarised): 9.6 to 9.9 min each on 16 vCPUs (AMD EPYC), summing to 29 min.", "Together these used 11 vCPU-hours."]}}